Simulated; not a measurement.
{"formula": "Sr2Ir3PtSb4", "space_group": "P-4m2", "property": "Mössbauer parameters", "of": {"nucleus": "193Ir"}, "method": {"name": "r²SCAN", "program": "dft", "known_error": "These runs use's own PAW data, which differ from the ground state's."}, "notes": ["Spin–orbit coupling is left out, which can move the gradients at and beside Ir, Pt and Sb. In our tests it moved some heavy elements' by next to nothing, and Bi's in Bi₂Se₃ by over half."], "caution": "Some of these results are doubtful; see the notes after them.", "values": {"sites": {"Ir1": {"isomer_shift_mm_per_s": -0.91, "quadrupole_splitting_mm_per_s": 0.05, "Vzz_1e21_V_per_m2": 0.32, "asymmetry": 0, "Vzz_axis": "along c"}, "Ir2": {"isomer_shift_mm_per_s": 0.0, "quadrupole_splitting_mm_per_s": -0.81, "Vzz_1e21_V_per_m2": -5.23, "asymmetry": 0.17, "Vzz_axis": "along c (towards a neighbouring Sb)"}}, "mean_isomer_shift_mm_per_s": -0.3}, "structure": {"cell": {"a": 4.661, "c": 10.35}, "sites": [["Sr", "2g", 0, 0.5, 0.2489], ["Ir", "1a", 0, 0, 0], ["Ir", "2g", 0, 0.5, 0.6194], ["Pt", "1b", 0.5, 0.5, 0], ["Sb", "1c", 0.5, 0.5, 0.5], ["Sb", "1d", 0, 0, 0.5], ["Sb", "2g", 0, 0.5, 0.8716]], "relaxed_in": "r²SCAN", "starting_structure": "a calculated one from the Alexandria database"}, "ground_state": {"method": "r²SCAN", "program": "dft", "energy_above_hull_meV_per_atom": 54, "magnetic_order": "none"}, "notes_on_the_results": {"notes": ["The parameters are for atoms at rest. Velocities are for the γ ray of 73 keV. The splitting has the sign of eQVzz, for the ground level's tabulated quadrupole moment Q of +751 mb (Stone, IAEA, INDC(NDS)-0833, 2021). A site's number counts its element's sites in the structure's order.", "At Ir1, a coarser mesh of k-points changes the quadrupole splitting by 0.01 mm/s.", "By Löwdin's projections in the DFT code, Ir1's d orbitals hold 8.30 electrons, and dxy + dx²−y² − (dxz + dyz)/2 − dz² is −0.11, with z along the axis of Vzz; Ir2's d orbitals hold 8.26 electrons, and dxy + dx²−y² − (dxz + dyz)/2 − dz² is −0.15, with z along the axis of Vzz. These counts move charge from anions to cations, so they compare only between sites with like neighbours, and to about 0.03 electron. A positive imbalance makes Vzz more positive, but uneven p orbitals, which aren't counted, often outweigh it.", "The isomer shift is against Ir metal, from the density at the nucleus by a straight line that is fitted to the measured shifts of 7 sites. So few sites make the known error itself unsure, and five of them are complex ions, which we calculated in salts of our own choice."]}, "run_times": {"this_property": ["r²SCAN single point with electric field gradients (10 atoms, 1,800 k-points): 2.1 min on 4 vCPUs (Intel Xeon).", "r²SCAN single point with electric field gradients on a coarser k-mesh as a check (10 atoms, 800 k-points): 89 s on 4 vCPUs (Intel Xeon).", "r²SCAN single point (10 atoms, 384 k-points): 49 s on 4 vCPUs (AMD EPYC).", "Together these used 18 vCPU-minutes."]}}